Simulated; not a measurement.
{"series": "Mg adatoms at steps of Ru", "what_changes": "the step", "about": "These values are gathered from the members' own records, and the series may have further members that aren't given here. A pair of members is compared in the methods that have both. The methods disagree on it if two put it in opposite orders, each by more than any stated margin, and it's otherwise too close to tell if one is within that margin. Signs are counted likewise. A percentage is null where the mean size is within the margin. Agreement between methods doesn't show that they're right.", "quantities": [{"quantity": "barrier for hopping along the step's foot, in eV", "methods_and_checks": ["Plane-wave PAW in the DFT code. Sites and paths were searched on a learned potential that was corrected to each member's first method, and were converged in every semilocal one, while any hybrid's values are single points. The steps lie only four to six rows apart, and wider terraces weren't tried. That, the slab's thinness and its k-mesh can each move a small value by a large part of itself. A barrier for hopping is the highest saddle on the lowest route that was found from the adatom's lowest site to a copy of it, less that site's energy. Against 5 measured barriers along steps, r²SCAN+rVV10's median error is 35% (0.27 eV), and against 10 measured Ehrlich–Schwoebel barriers it is 0.15 eV (120% of their mean size), with 0.68 eV the worst. PBEsol's are 39% and 136%, and RPBE's 30% and 98%. Always guessing the median measured value would err by 18% and 0.05 eV (44%), so both miss our marks. It was noticed afterwards that one measured descent probably counts from a trap at the step's brink. Counted so, r²SCAN+rVV10's median error falls to 0.10 eV (85%), which still misses. Real steps have kinks, at which descent can be easier."], "members": [{"member": "a B step (with a triangular microfacet) of Ru(0001)", "note": "Its own record lists a doubt.", "PBEsol": 0.281, "r²SCAN+rVV10": 0.258, "RPBE": 0.26}, {"member": "an A step (with a square microfacet) of Ru(0001)", "note": "Its own record lists a doubt.", "PBEsol": 0.287, "r²SCAN+rVV10": 0.295, "RPBE": 0.277}], "agreement": {"margin": 0.02, "all methods": {"on_each_member's_sign": {"agree": 2, "disagree": 0}, "on_each_pair's_order": {"agree": 0, "disagree": 0, "too_close_to_tell": 1}}, "r²SCAN+rVV10 against PBEsol": {"on_each_member's_sign": {"agree": 2, "disagree": 0}, "on_each_pair's_order": {"agree": 0, "disagree": 0, "too_close_to_tell": 1}, "mean_difference": -0.0075, "mean_absolute_difference_as_percent_of_the_mean_size": 5.5, "mean_absolute_difference_in_changes_between_members_as_percent_of_their_mean_size": null}, "RPBE against PBEsol": {"on_each_member's_sign": {"agree": 2, "disagree": 0}, "on_each_pair's_order": {"agree": 0, "disagree": 0, "too_close_to_tell": 1}, "mean_difference": -0.0155, "mean_absolute_difference_as_percent_of_the_mean_size": 5.5, "mean_absolute_difference_in_changes_between_members_as_percent_of_their_mean_size": null}}}, {"quantity": "Ehrlich–Schwoebel barrier, by a hop, in eV", "methods_and_checks": ["Plane-wave PAW in the DFT code. Sites and paths were searched on a learned potential that was corrected to each member's first method, and were converged in every semilocal one, while any hybrid's values are single points. The steps lie only four to six rows apart, and wider terraces weren't tried. That, the slab's thinness and its k-mesh can each move a small value by a large part of itself. An Ehrlich–Schwoebel barrier is the descent's saddle less that of the terrace's hop. Against 5 measured barriers along steps, r²SCAN+rVV10's median error is 35% (0.27 eV), and against 10 measured Ehrlich–Schwoebel barriers it is 0.15 eV (120% of their mean size), with 0.68 eV the worst. PBEsol's are 39% and 136%, and RPBE's 30% and 98%. Always guessing the median measured value would err by 18% and 0.05 eV (44%), so both miss our marks. It was noticed afterwards that one measured descent probably counts from a trap at the step's brink. Counted so, r²SCAN+rVV10's median error falls to 0.10 eV (85%), which still misses. Real steps have kinks, at which descent can be easier."], "members": [{"member": "a B step (with a triangular microfacet) of Ru(0001)", "note": "Its own record lists a doubt.", "PBEsol": 0.716, "r²SCAN+rVV10": 0.744, "RPBE": 0.617}, {"member": "an A step (with a square microfacet) of Ru(0001)", "note": "Its own record lists a doubt.", "PBEsol": 0.472, "r²SCAN+rVV10": 0.509, "RPBE": 0.393}], "agreement": {"margin": 0.02, "all methods": {"on_each_member's_sign": {"agree": 2, "disagree": 0}, "on_each_pair's_order": {"agree": 1, "disagree": 0}}, "r²SCAN+rVV10 against PBEsol": {"on_each_member's_sign": {"agree": 2, "disagree": 0}, "on_each_pair's_order": {"agree": 1, "disagree": 0}, "mean_difference": 0.0325, "mean_absolute_difference_as_percent_of_the_mean_size": 5.5, "mean_absolute_difference_in_changes_between_members_as_percent_of_their_mean_size": 3.7}, "RPBE against PBEsol": {"on_each_member's_sign": {"agree": 2, "disagree": 0}, "on_each_pair's_order": {"agree": 1, "disagree": 0}, "mean_difference": -0.089, "mean_absolute_difference_as_percent_of_the_mean_size": 15.0, "mean_absolute_difference_in_changes_between_members_as_percent_of_their_mean_size": 8.2}}}, {"quantity": "energy at the step's foot, from the terrace, in eV", "methods_and_checks": ["Plane-wave PAW in the DFT code. Sites and paths were searched on a learned potential that was corrected to each member's first method, and were converged in every semilocal one, while any hybrid's values are single points. The steps lie only four to six rows apart, and wider terraces weren't tried. That, the slab's thinness and its k-mesh can each move a small value by a large part of itself. It is negative where the step's foot binds the adatom more strongly than the terrace does. It wasn't checked against measurements."], "members": [{"member": "a B step (with a triangular microfacet) of Ru(0001)", "note": "Its own record lists a doubt.", "PBEsol": -0.463, "r²SCAN+rVV10": -0.434, "RPBE": -0.404}, {"member": "an A step (with a square microfacet) of Ru(0001)", "note": "Its own record lists a doubt.", "PBEsol": -0.809, "r²SCAN+rVV10": -0.803, "RPBE": -0.743}], "agreement": {"margin": 0.02, "all methods": {"on_each_member's_sign": {"agree": 2, "disagree": 0}, "on_each_pair's_order": {"agree": 1, "disagree": 0}}, "r²SCAN+rVV10 against PBEsol": {"on_each_member's_sign": {"agree": 2, "disagree": 0}, "on_each_pair's_order": {"agree": 1, "disagree": 0}, "mean_difference": 0.0175, "mean_absolute_difference_as_percent_of_the_mean_size": 2.8, "mean_absolute_difference_in_changes_between_members_as_percent_of_their_mean_size": 6.6}, "RPBE against PBEsol": {"on_each_member's_sign": {"agree": 2, "disagree": 0}, "on_each_pair's_order": {"agree": 1, "disagree": 0}, "mean_difference": 0.0625, "mean_absolute_difference_as_percent_of_the_mean_size": 9.8, "mean_absolute_difference_in_changes_between_members_as_percent_of_their_mean_size": 2.0}}}, {"quantity": "adsorption energy at the step's foot, in eV", "methods_and_checks": ["Plane-wave PAW in the DFT code. Sites and paths were searched on a learned potential that was corrected to each member's first method, and were converged in every semilocal one, while any hybrid's values are single points. The steps lie only four to six rows apart, and wider terraces weren't tried. That, the slab's thinness and its k-mesh can each move a small value by a large part of itself. An adsorption energy is from the clean slab and the free atom, and is negative where the atom binds. Against 26 measured adsorption energies of metal atoms, nearly all on metals, r²SCAN+rVV10's median error is 26% (0.53 eV; always guessing the measured median gives 15%), and it binds too strongly in 21. That misses our mark of 10%."], "members": [{"member": "a B step (with a triangular microfacet) of Ru(0001)", "note": "Its own record lists a doubt.", "PBEsol": -3.009, "r²SCAN+rVV10": -3.084, "RPBE": -2.334}, {"member": "an A step (with a square microfacet) of Ru(0001)", "note": "Its own record lists a doubt.", "PBEsol": -3.292, "r²SCAN+rVV10": -3.399, "RPBE": -2.617}], "agreement": {"margin": 0.02, "all methods": {"on_each_member's_sign": {"agree": 2, "disagree": 0}, "on_each_pair's_order": {"agree": 1, "disagree": 0}}, "r²SCAN+rVV10 against PBEsol": {"on_each_member's_sign": {"agree": 2, "disagree": 0}, "on_each_pair's_order": {"agree": 1, "disagree": 0}, "mean_difference": -0.091, "mean_absolute_difference_as_percent_of_the_mean_size": 2.9, "mean_absolute_difference_in_changes_between_members_as_percent_of_their_mean_size": 11.3}, "RPBE against PBEsol": {"on_each_member's_sign": {"agree": 2, "disagree": 0}, "on_each_pair's_order": {"agree": 1, "disagree": 0}, "mean_difference": 0.675, "mean_absolute_difference_as_percent_of_the_mean_size": 21.4, "mean_absolute_difference_in_changes_between_members_as_percent_of_their_mean_size": 0.0}}}]}